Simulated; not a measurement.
{"formula": "CsRbSiO2S", "space_group": "C2/m", "property": "relaxed structure and formation energy", "method": {"name": "r²SCAN+rVV10", "program": "dft"}, "notes": ["The hull is built from a list of measured and predicted phases of these elements, in the same method. Most of those were relaxed by a learned potential and then loosely by DFT, which in a few left the potential's cell as it was.", "A label such as O1 counts that element's sites, in the structure's order.", "Our list of phases has no other structure of this formula, so none was compared.", "The gap in r²SCAN+rVV10 is typically 20 to 30% too narrow, by our tests."], "values": {"formation_energy_eV_per_atom": -2.141, "energy_above_hull_meV_per_atom": 72, "cohesive_energy_eV_per_atom": 4.67, "band_gap_eV": 4.05, "gap_is_direct": false, "least_direct_gap_eV": 4.08, "density_g_per_cm3": 3.55, "volume_Å3_per_atom": 24.18, "magnetic_order": "none", "dimensions_of_bonding": 3, "is_polar": false, "nearest_neighbours_Å": {"Si–O": 1.59, "Si–S": 2.09, "Rb–O": 2.82, "Cs–O": 3.08}, "neighbours": {"Cs": "5 O (2 at 3.08, 1 at 3.15 and 2 at 3.31 Å) and 2 S at 3.35 and 3.46 Å", "Rb": "2 O at 2.82 and 3.04 Å and 3 S (1 at 3.26 and 2 at 3.39 Å) [RbO₂S₃ square pyramid]", "Si": "3 O (1 at 1.59 and 2 at 1.71 Å) and 1 S at 2.09 Å [SiO₃S tetrahedron, angles 88 to 115°]", "O1": "2 Si at 1.71 Å (92° apart) and 2 Cs at 3.08 Å", "O2": "1 Si at 1.59 Å, 2 Rb at 2.82 and 3.04 Å and 3 Cs (1 at 3.15 and 2 at 3.31 Å)", "S": "1 Si at 2.09 Å, 3 Rb (1 at 3.26 and 2 at 3.39 Å) and 2 Cs at 3.35 and 3.46 Å"}, "shortest_distances_of_other_pairs_Å": {"Si–Si": 2.46, "Cs–Si": 3.59, "Rb–Rb": 3.59, "Rb–Si": 3.66, "Cs–Rb": 3.71}, "lowest_mixture_of_other_formulas": [{"formula": "Rb2Si2O5", "space_group": "P2_1/c", "share_of_atoms": 0.562, "formation_energy_eV_per_atom": -2.767, "structure_is_by_analogy": true}, {"formula": "Cs6Si2OS6", "space_group": "P2_1/c", "share_of_atoms": 0.312, "formation_energy_eV_per_atom": -1.594, "structure_is_by_analogy": true}, {"formula": "CsRbS", "space_group": "Pnma", "share_of_atoms": 0.125, "formation_energy_eV_per_atom": -1.274, "structure_is_by_analogy": true}], "energy_above_that_mixture_meV_per_atom": 72}, "structure": {"cell": {"a": 12.746, "b": 6.605, "c": 8.531, "beta": 126.12}, "sites": [["Cs", "4i", 0.0889, 0, 0.3169], ["Rb", "4i", 0.3544, 0, 0.2564], ["Si", "4i", 0.3984, 0, 0.8348], ["O", "4g", 0, 0.3207, 0], ["O", "4i", 0.3912, 0, 0.6427], ["S", "4i", 0.2189, 0, 0.7916]], "relaxed_in": "r²SCAN+rVV10", "before_relaxation": {"source": "a calculated one from the Open Quantum Materials Database", "space_group": "C2/m", "cell": {"a": 12.959, "b": 6.583, "c": 9.001, "beta": 127.61}, "sites": [["Cs", "4i", 0.0939, 0, 0.3264], ["Rb", "4i", 0.3498, 0, 0.2299], ["Si", "4i", 0.3993, 0, 0.837], ["O", "4g", 0, 0.3176, 0], ["O", "4i", 0.3955, 0, 0.6561], ["S", "4i", 0.2173, 0, 0.7814]]}}, "notes_on_the_results": {"notes": ["DFT reaches this structure both by itself and after a learned potential has taken the relaxation's first steps. No distortion of lower symmetry was looked for, except any that an order of spins or orbitals brings, so the crystal may be unstable against one.", "Through its 3 O and 1 S, Si shares an edge with 1 Si. That count leaves out Cs and Rb.", "The formation energy is relative to bcc Cs, bcc Rb, diamond Si, O₂ molecules and orthorhombic S₈.", "No moments survive from a start with parallel spins.", "The band gap is indirect, from a point near k = (0, 0.28, 0) to Γ. At their nearest, the two edges' k-points lie 0.26 Å⁻¹ apart. The least direct gap lies at Γ. Here k is in the reciprocal axes of the conventional cell."], "on_the_method": {"known_error": "On compounds with a large volume per atom in our tests, it missed measured formation enthalpies by 0.06 eV per atom and volumes by 1.7% on average. Its competing phases and elements may have used any of our builds. Put on one zero, their energies agreed within 0.13 meV per atom in nine of ten, but about one magnetic run in fifty ended in another state."}}, "run_times": {"relaxation_and_ground_state": ["The learned potential PET-MAD, first guess at the structure, which DFT may not use (12 atoms): 16 s on 4 vCPUs (Intel Xeon).", "r²SCAN+rVV10 single point, 2 runs (12 atoms, 36 k-points, spin-polarised): 16 s each on 4 vCPUs (Intel Xeon).", "r²SCAN+rVV10 single point (12 atoms, 144 k-points): 8 s on 16 vCPUs (Intel Xeon).", "r²SCAN+rVV10 relaxation, 2 runs (12 atoms): 5 s (36 k-points, 6 steps) and 14 s (24 k-points, 7 steps) on 16 vCPUs.", "r²SCAN+rVV10 single point with band energies (12 atoms, 36 k-points, bands at 78 k-points): 4 s on 16 vCPUs (AMD EPYC).", "r²SCAN+rVV10 single point with band energies (12 atoms, 36 k-points, bands at 14 k-points): 13 s on 4 vCPUs (Intel Xeon).", "Together these used 12 vCPU-minutes."]}}